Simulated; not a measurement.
{"formula": "CsGdMo2O8", "space_group": "P2/c", "property": "dielectric response", "method": {"name": "r²SCAN finite displacements for the vibrations and the Born charges, by forces and Berry phases, and HSE06 perturbation theory for the electronic permittivity, at 0 K, in its magnetic order", "program": "dft", "known_error": "In our tests of this method on magnetic insulators in which HSE06 gave a value, most of them with a U, the electronic permittivity was typically 5% from the measured one (12 crystals, whose mean errors reached 10%), and the static one typically 7% (15, many measured at room temperature, whose mean errors reached 21%)."}, "notes": ["Perturbation theory here doesn't take r²SCAN with spin, so the electronic permittivity is HSE06's, on the same structure.", "The indices and the reflectance, at normal incidence, hold well below the gap and above the vibrations, and the polarisability is by Clausius and Mossotti's relation. A single permittivity is a mean over directions, and the single index and the reflectance follow from the mean electronic permittivity. The principal indices are listed lowest first, and the birefringence is their spread.", "Tensors have x along a and y in the plane of a and b, and a Born tensor is that of the atom at its site's listed position, with a row for each direction of the field. An element's sites are numbered in the structure's order.", "The listed frequencies are harmonic, at Γ and transverse, with each degenerate set given once. Stability away from Γ wasn't calculated.", "The remaining notes are on the crystal's structure and ground state.", "In a wide-gap oxide of Ti, V, Nb, Ta, Mo or W, the gap in r²SCAN is typically 0 to 15% below the measured edge of absorption, by our tests.", "r²SCAN can choose the wrong magnetic order, or give one to a crystal that really has none."], "caution": "The crystal's structure or ground state is in some doubt; see the notes after the results.", "values": {"static_permittivity": 10.1, "electronic_permittivity": 3.32, "ionic_permittivity": 6.78, "refractive_index": 1.82, "principal_refractive_indices": [1.789, 1.836, 1.844], "birefringence": 0.055, "reflectance_below_the_gap": 0.085, "electronic_polarisability_Å3_per_formula_unit": 20.6, "static_permittivity_tensor": [[7.92, 0, 0.01], [0, 10.9, 0], [0.01, 0, 11.5]], "electronic_permittivity_tensor": [[3.2, 0, 0.01], [0, 3.37, 0], [0.01, 0, 3.4]], "born_charges_e": [{"site": "Cs", "mean": 1.5, "tensor": [[1.88, 0, 0.01], [0, 1.42, 0], [0.05, 0, 1.19]]}, {"site": "Gd", "mean": 4.26, "tensor": [[3.29, 0, -0.06], [0, 5.25, 0], [-0.03, 0, 4.23]]}, {"site": "Mo", "mean": 4.41, "tensor": [[4.0, -0.37, 0.03], [0.3, 4.22, 0.02], [0, -0.01, 5.02]]}, {"site": "O1", "mean": -1.5, "tensor": [[-2.61, -0.93, -0.1], [-0.91, -1.06, -0.02], [-0.11, -0.03, -0.83]]}, {"site": "O2", "mean": -1.86, "tensor": [[-0.98, 0.34, -0.26], [0.45, -1.93, 1.18], [-0.4, 1.25, -2.66]]}, {"site": "O3", "mean": -1.88, "tensor": [[-1.15, 0.4, 0.36], [0.55, -1.95, -1.14], [0.52, -1.22, -2.54]]}, {"site": "O4", "mean": -2.05, "tensor": [[-1.84, 1.02, -0.01], [1.34, -2.61, 0.06], [-0.01, 0.05, -1.7]]}], "infrared_active_frequencies_cm-1": [48, 50, 66, 95, 99, 104, 127, 127, 160, 163, 167, 171, 179, 218, 251, 258, 298, 313, 351, 370, 373, 374, 395, 433, 448, 705, 725, 762, 831, 851, 874, 931, 931], "permittivity_that_each_adds": [0.61, 0.28, 1.08, 0.9, 0.0, 0.25, 0.3, 0.57, 0.69, 0.37, 0.04, 0.01, 0.02, 0.02, 0.16, 0.0, 0.0, 0.08, 0.17, 0.12, 0.03, 0.0, 0.02, 0.05, 0.0, 0.27, 0.09, 0.35, 0.11, 0.12, 0.0, 0.0, 0.05], "other_optical_frequencies_cm-1": [35, 43, 57, 68, 81, 88, 98, 118, 124, 128, 135, 136, 155, 200, 212, 220, 240, 261, 314, 323, 345, 352, 356, 361, 390, 391, 402, 417, 726, 738, 755, 819, 867, 875, 949, 969], "highest_polar_longitudinal_frequency_cm-1": 966}, "structure": {"cell": {"a": 9.663, "b": 5.067, "c": 8.094, "beta": 92.84}, "sites": [["Cs", "2e", 0, 0.0563, 0.25], ["Gd", "2f", 0.5, 0.9986, 0.25], ["Mo", "4g", 0.3044, 0.4792, 0.4881], ["O", "4g", 0.1409, 0.3851, 0.9762], ["O", "4g", 0.3134, 0.2656, 0.6625], ["O", "4g", 0.3138, 0.2624, 0.3162], ["O", "4g", 0.4324, 0.2528, 0.9961]], "relaxed_in": "r²SCAN", "starting_structure": "a calculated one from the Materials Project"}, "ground_state": {"method": "r²SCAN", "program": "dft", "energy_above_hull_meV_per_atom": 0, "magnetic_order": "antiferromagnetic", "kind_of_order_is_decided_in_this_method": false}, "notes_on_the_results": {"notes": ["Of the 6.78 that the ions add to the mean permittivity, 1.08 comes from the vibration at 66 cm⁻¹ (kinetic energy 74% Cs and 13% O), 0.90 from that at 95 cm⁻¹ (92% O) and 0.69 from that at 160 cm⁻¹ (40% Gd, 35% Mo and 25% O). The lowest vibration that adds 0.1 or more is at 48 cm⁻¹ (78% Cs), and adds 0.61. The polar vibrations' mean frequency, weighted by what each adds and taken over inverse squares, is 89 cm⁻¹.", "The lowest optical vibration's kinetic energy is 96% Cs, and the highest one's 86% O and 14% Mo.", "The structure's symmetry forbids piezoelectricity.", "For comparison, the crystal was relaxed again and calculated wholly in PBEsol, with a U of 4.38 eV on Mo. Its volume there is 2.2% smaller. Its gap on the k-mesh is then 3.47 eV. That gives a mean electronic permittivity of 3.79 and a static one of 12.1, with the lowest vibration at 31 cm⁻¹. That relaxation, and any run in PBEsol with phonons or Berry phases, count in this record's times, but not in its values.", "The remaining notes are on the crystal's structure and ground state.", "Learned potentials relaxed some other structures of this formula and put them higher, and DFT didn't calculate them, so one may still be lower.", "The magnetic order is undecided, since the lowest states are too close to rank with confidence."]}, "run_times": {"this_property": ["r²SCAN finite-difference Γ-point phonons with their ground state (24 atoms, 24 k-points, spin-polarised): 13 min on 16 vCPUs (AMD EPYC).", "r²SCAN single point with Berry-phase polarisation, 37 runs (24 atoms, 45 k-points, spin-polarised): 20 to 42 s each on 16 vCPUs, summing to 19 min.", "HSE06 single point (24 atoms, 8 k-points, spin-polarised): 46 s on 16 vCPUs (AMD EPYC).", "HSE06 DFPT permittivity and Born charges with their ground state (24 atoms, 8 k-points, further k-points of its own for the field's response, spin-polarised): 5.0 min on 32 vCPUs (AMD EPYC).", "PBEsol+U single point (24 atoms, 24 k-points, spin-polarised): 26 s on 4 vCPUs (AMD EPYC).", "PBEsol+U single point (24 atoms, 96 k-points, spin-polarised): 28 s on 16 vCPUs (AMD EPYC).", "PBEsol+U relaxation (24 atoms, 24 k-points, spin-polarised, 8 steps): 31 s on 16 vCPUs (AMD EPYC).", "PBEsol+U single point with band energies, 2 runs (24 atoms, 96 k-points, spin-polarised): 38 s (bands at 25 k-points) and 67 s (bands at 69 k-points) on 16 vCPUs (AMD EPYC).", "PBEsol+U DFPT Γ-point phonons, permittivity and Born charges with their ground state (24 atoms, 24 k-points, further k-points of its own for the field's response, spin-polarised): 2.9 min on 16 vCPUs (AMD EPYC).", "Together these used 13 vCPU-hours."]}}